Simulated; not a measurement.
{"formula": "Tl3InAt4", "space_group": "I4/mmm", "property": "band gap", "method": {"name": "HSE06, without phonons or spin–orbit coupling, but for the values that name the coupling", "program": "dft", "known_error": "In our tests on ten halides of Tl or Pb, HSE06 without spin–orbit coupling missed the measured gap by 0.3 eV on average, either way."}, "notes": ["The change that spin–orbit coupling makes to the gap is from HSE06 made self-consistent with it.", "In our tests on five halides of Tl or Pb, HSE06's gap with the coupling was 0.4 to 1.0 eV narrower than the measured one.", "Coordinates of k are in the reciprocal axes of the conventional cell.", "The remaining notes are on the crystal's structure and ground state.", "Nearly all the compounds of At from which the hull is built are copies of like elements' compounds, so a missing competing phase is likelier than usual.", "Spin–orbit coupling, left out unless a result names it, is strong in At. In our r²SCAN tests it raised four astatides' formation energies by 0.2 eV per At atom, lowered KAtF₄'s by as much, and narrowed the astatides' gaps by up to 0.9 eV.", "The ground state's two gaps alone don't show whether spin–orbit coupling has inverted the bands."], "caution": "Some of these results are doubtful; see the notes after them.", "values": {"band_gap_eV": 1.38, "gap_type": "direct", "valence_top_at": "zone-boundary point k = (0.5, 0.5, 0)", "conduction_bottom_at": "zone-boundary point k = (0.5, 0.5, 0)", "least_direct_gap_eV": 1.38, "band_gap_with_spin_orbit_eV": 0.84, "least_direct_gap_with_spin_orbit_eV": 0.84}, "structure": {"cell": {"a": 7.037, "c": 14.076}, "sites": [["Tl", "2a", 0, 0, 0], ["Tl", "4d", 0, 0.5, 0.25], ["In", "2b", 0, 0, 0.5], ["At", "4c", 0, 0.5, 0], ["At", "4e", 0, 0, 0.2514]], "relaxed_in": "r²SCAN+rVV10", "starting_structure": "a guess, made by putting other elements into another crystal's structure, with its cell estimated from like compounds, by learned potentials and a fit to DFT's volumes"}, "ground_state": {"method": "r²SCAN+rVV10", "program": "dft", "energy_above_hull_meV_per_atom": 25, "band_gap_eV": 1.11, "band_gap_with_spin_orbit_eV": 0.63, "magnetic_order": "none"}, "notes_on_the_results": {"notes": ["In so narrow a gap the coupling may have inverted the bands, which this calculation doesn't check."]}, "run_times": {"this_property": ["HSE06 single point with band energies, 2 runs (8 atoms, bands at 2 k-points): 18 s (3×3×3 k-mesh) and 61 s (75 k-points) on 16 vCPUs (Intel Xeon).", "HSE06+SOC single point with band energies (8 atoms, 3×3×3 k-mesh, bands at 1 k-point): 2.9 min on 32 vCPUs (Intel Xeon).", "Together these used 1.9 vCPU-hours."]}}